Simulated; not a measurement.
{"formula": "CaFeIn4", "space_group": "Pmma", "property": "relaxed structure and formation energy", "method": {"name": "r²SCAN", "program": "dft", "known_error": "On magnetic metals in our tests, it missed measured formation enthalpies by 0.08 eV per atom and volumes by 2% on average. Its competing phases and elements may have used any of our builds. Put on one zero, their energies agreed within 0.13 meV per atom in nine of ten, but about one magnetic run in fifty ended in another state."}, "notes": ["A learned potential took the relaxation's first steps, and DFT finished it. No distortion of lower symmetry was looked for, except any that an order of spins or orbitals brings, so the crystal may be unstable against one.", "The hull is built from a list of measured and predicted phases of these elements, in the same method. Most of those were relaxed by a learned potential and then loosely by DFT, which in a few left the potential's cell as it was.", "In our tests the cohesive energies of 22 transition metals missed by 0.4 eV per atom on average, and a compound carries its elements' errors in proportion.", "The states at the Fermi level are averaged over about 0.1 eV.", "A label such as In1 counts that element's sites, in the structure's order.", "Our list of phases has no other structure of this formula, so none was compared.", "r²SCAN puts the magnetic metals Cr, Fe and Co too low in energy beside many of their compounds, so one that has been made can seem unstable, most of all where that element is among its competing phases. In our tests, the formation energies of CoSb, Co₂P, Zr₂Co, HfCo₂, FeGe, FeSi and Cr₃Si lay about 0.1 to 0.2 eV per atom above measured ones, but those of Pt's alloys with Cr or Fe (CrPt₃, FePt, FePt₃ and Fe₃Pt) lay about as far below.", "r²SCAN can give a metal moments that are too large, or that the real one lacks, and can choose the wrong order."], "structure": {"cell": {"a": 8.699, "b": 4.234, "c": 7.56}, "sites": [["Ca", "2e", 0.25, 0, 0.389], ["Fe", "2e", 0.25, 0, 0.8066], ["In", "2a", 0, 0, 0], ["In", "2f", 0.25, 0.5, 0.0652], ["In", "4j", 0.0665, 0.5, 0.6848]], "relaxed_in": "r²SCAN", "before_relaxation": {"source": "a calculated one from the Alexandria database", "space_group": "Pmma", "cell": {"a": 8.75, "b": 4.166, "c": 7.632}, "sites": [["Ca", "2e", 0.25, 0, 0.3986], ["Fe", "2e", 0.25, 0, 0.814], ["In", "2a", 0, 0, 0], ["In", "2f", 0.25, 0.5, 0.0694], ["In", "4j", 0.0675, 0.5, 0.6857]]}}, "values": {"formation_energy_eV_per_atom": -0.178, "energy_above_hull_meV_per_atom": 119, "cohesive_energy_eV_per_atom": 2.9, "band_gap_eV": 0.0, "states_at_fermi_level_per_eV_per_atom": 0.31, "unenhanced_sommerfeld_coefficient_mJ_per_K2_per_mol_of_atoms": 0.73, "density_g_per_cm3": 6.62, "volume_Å3_per_atom": 23.2, "magnetic_order": "antiferromagnetic", "kind_of_order_is_decided_in_this_method": true, "net_moment_μB_per_formula_unit": 0.0, "dimensions_of_bonding": 3, "is_polar": false, "nearest_neighbours_Å": {"Fe–In": 2.62, "Ca–Fe": 3.16}, "neighbours": {"Ca": "1 Fe at 3.16 Å and 12 In at 3.24 to 3.66 Å", "Fe": "8 In (2 at 2.62, 4 at 2.81 and 2 at 2.88 Å) and 1 Ca at 3.16 Å", "In1": "2 Fe at 2.62 Å (180° apart), 8 In (4 at 3.07 and 4 at 3.24 Å) and 2 Ca at 3.66 Å [cuboctahedron]", "In2": "2 Fe at 2.88 Å, 8 In (4 at 3.07, 2 at 3.29 and 2 at 3.34 Å) and 2 Ca at 3.24 Å [distorted cuboctahedron]", "In3": "2 Fe at 2.81 Å, 6 In at 3.02 to 3.34 Å and 4 Ca (2 at 3.47 and 2 at 3.52 Å)"}, "lowest_mixture_of_other_formulas": [{"formula": "CaIn2", "space_group": "P6_3/mmc", "share_of_atoms": 0.5, "formation_energy_eV_per_atom": -0.594, "structure_is_from": "the Materials Project"}, {"formula": "In", "share_of_atoms": 0.333}, {"formula": "Fe", "share_of_atoms": 0.167}], "energy_above_that_mixture_meV_per_atom": 119}, "notes_on_the_results": {"notes": ["The formation energy is relative to fcc Ca, ferromagnetic bcc Fe and tetragonal In."]}, "run_times": {"relaxation_and_ground_state": ["The learned potential PET-OMat, first guess at the structure, which DFT may not use (12 atoms): 12 s on 4 vCPUs (Intel Xeon).", "r²SCAN single point, 6 runs (12 atoms): from 17 s (108 k-points, light settings) to 50 s (108 k-points, spin-polarised, light settings) on 4 vCPUs (Intel Xeon), summing to 3.6 min.", "r²SCAN single point, 10 runs (spin-polarised): from 10 s (24 atoms, 54 k-points, light settings) to 43 s (24 atoms, 160 k-points) on 16 vCPUs, summing to 3.7 min.", "r²SCAN relaxation, 3 runs (spin-polarised): from 35 s (24 atoms, 72 k-points, 5 steps) to 71 s (12 atoms, 144 k-points, 5 steps) on 16 vCPUs (Intel Xeon), summing to 2.7 min.", "r²SCAN single point with band energies (24 atoms, 160 k-points, bands at 114 k-points, spin-polarised): 2.7 min on 16 vCPUs (Intel Xeon).", "Together these used 2.7 vCPU-hours."]}}